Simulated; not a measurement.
{"formula": "ScHf2AlC", "space_group": "P4/mmm", "property": "relaxed structure and formation energy", "method": {"name": "r²SCAN", "program": "dft", "known_error": "On alloys and other crystals with few anions or none in our tests, it missed measured formation enthalpies by 0.05 eV per atom and volumes by 1.5% on average. Its competing phases and elements may have used any of our builds. Put on one zero, their energies agreed within 0.13 meV per atom in nine of ten, but about one magnetic run in fifty ended in another state."}, "notes": ["A learned potential took the relaxation's first steps, and DFT finished it. No distortion of lower symmetry was looked for, except any that an order of spins or orbitals brings, so the crystal may be unstable against one.", "The values with spin–orbit coupling rest on a further run, with no atom moved. All the others leave it out.", "The hull is built from a list of measured and predicted phases of these elements, in the same method. Most of those were relaxed by a learned potential and then loosely by DFT, which in a few left the potential's cell as it was.", "In our tests the cohesive energies of 22 transition metals missed by 0.4 eV per atom on average, and a compound carries its elements' errors in proportion.", "The states at the Fermi level are averaged over about 0.1 eV.", "Our list of phases has no other structure of this formula, so none was compared."], "structure": {"cell": {"a": 4.458, "c": 4.445}, "sites": [["Sc", "1a", 0, 0, 0], ["Hf", "2e", 0, 0.5, 0.5], ["Al", "1c", 0.5, 0.5, 0], ["C", "1b", 0, 0, 0.5]], "relaxed_in": "r²SCAN", "before_relaxation": {"source": "a calculated one from the Alexandria database", "space_group": "P4/mmm", "cell": {"a": 4.474, "c": 4.459}, "sites": [["Sc", "1a", 0, 0, 0], ["Hf", "2e", 0, 0.5, 0.5], ["Al", "1c", 0.5, 0.5, 0], ["C", "1b", 0, 0, 0.5]]}}, "values": {"formation_energy_eV_per_atom": -0.609, "energy_above_hull_meV_per_atom": 77, "cohesive_energy_eV_per_atom": 6.2, "band_gap_eV": 0.0, "states_at_fermi_level_per_eV_per_atom": 0.41, "unenhanced_sommerfeld_coefficient_mJ_per_K2_per_mol_of_atoms": 0.96, "density_g_per_cm3": 8.29, "volume_Å3_per_atom": 17.67, "magnetic_order": "none", "formation_energy_with_spin_orbit_eV_per_atom": -0.61, "band_gap_with_spin_orbit_eV": 0.0, "states_at_fermi_level_with_spin_orbit_per_eV_per_atom": 0.42, "dimensions_of_bonding": 3, "is_polar": false, "nearest_neighbours_Å": {"Sc–C": 2.22, "Hf–C": 2.23, "Hf–Al": 3.15}, "neighbours": {"Sc": "2 C at 2.22 Å (180° apart), 8 Hf at 3.15 Å and 4 Al at 3.15 Å", "Hf": "2 C at 2.23 Å (180° apart), 4 Sc at 3.15 Å, 4 Al at 3.15 Å and 4 Hf at 3.15 Å", "Al": "8 Hf at 3.15 Å and 4 Sc at 3.15 Å [cuboctahedron]", "C": "2 Sc at 2.22 Å and 4 Hf at 2.23 Å [CSc₂Hf₄ octahedron]"}, "lowest_mixture_of_other_formulas": [{"formula": "Hf3AlC", "space_group": "Cmcm", "share_of_atoms": 0.667, "formation_energy_eV_per_atom": -0.683, "structure_is_from": "Alexandria"}, {"formula": "Sc3AlC", "space_group": "Pm-3m", "share_of_atoms": 0.333, "formation_energy_eV_per_atom": -0.695, "structure_is_from": "the Materials Project"}], "energy_above_that_mixture_meV_per_atom": 77}, "notes_on_the_results": {"notes": ["The formation energy is relative to hcp Sc (ferromagnetic in r²SCAN, unlike the real metal; the moments lower that metal by about 40 meV per Sc atom), hcp Hf, fcc Al and graphite.", "No lower state came from starting with parallel or opposed spins."]}, "run_times": {"relaxation_and_ground_state": ["The learned potential PET-MAD, first guess at the structure, which DFT may not use (5 atoms): 12 s on 4 vCPUs (AMD EPYC).", "r²SCAN single point, 13 runs: from 6 s (5 atoms, 5×5×5 k-mesh, spin-polarised) to 24 s (10 atoms, 180 k-points, spin-polarised, light settings) on 4 vCPUs (AMD EPYC), summing to 2.5 min.", "r²SCAN relaxation (5 atoms, 432 k-points, 5 steps): 14 s on 4 vCPUs (AMD EPYC).", "r²SCAN single point with band energies (5 atoms, 490 k-points, bands at 224 k-points): 10 s on 4 vCPUs (AMD EPYC).", "r²SCAN single point with density of states (5 atoms, 250 k-points, 2,000-point k-mesh for the density of states): 11 s on 4 vCPUs (AMD EPYC).", "r²SCAN+SOC single point with density of states (5 atoms, 250 k-points, 2,000-point k-mesh for the density of states): 11 s on 16 vCPUs (AMD EPYC).", "Together these used 16 vCPU-minutes."]}}